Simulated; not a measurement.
{"property": "adsorption energy", "adsorbate": "ZnEt2", "adsorbate_name": "diethylzinc", "adsorbate_formula": "C4H10Zn", "surface": "Ru(0001), with a full layer of H in fcc hollows", "series": ["Adsorption of ZnEt2 on Ru(0001), changing how the surface is ended"], "definition": "The energy of the slab with one adsorbate, less those of the relaxed clean slab and the free adsorbate, so that a negative one means binding. It has no zero-point, thermal or spin–orbit term.", "method": "Plane-wave PAW DFT, with a dipole correction and Gaussian smearing of 0.2 eV, extrapolated to none. r²SCAN+rVV10 relaxed the slabs at a cutoff of 570 eV with a shifted 2×2 mesh, and their energies are single points with a shifted 3×3 mesh. rev-vdW-DF2 and vdW-DF2 each relaxed the lowest structure and its references again, with no search of its own (so a looser form may be lower in it) and with the slab scaled to its own lattice, at 510 eV (570 for vdW-DF2). The free adsorbate is in a box, at Γ with 0.01 eV of smearing, relaxed from a conformer that the learned potential OrbMol chose. The DFT code's cutoffs are the middle of a smooth edge, and its single points have its search for lower electronic states. The slab's runs have no spin.", "slab": "The slab was cut from the bulk crystal, with 4 atomic layers. The lowest 2 are held at the bulk's places. Its pattern was then repeated in a wider cell. Its cell has 100 Ru and 25 H, and one adsorbate on one side, which is 0.63 per nm².", "search": "The learned potential PET-MAD with D3 and another learned potential proposed poses from 240 starts and 48 further moves. DFT took a few steps in 10 trials, and went on to relax 4. The search was for the whole molecule, and didn't look for its reactions, whose products may lie much lower. Starts were put in contact, so a barrier may lie between the gas and a structure here.", "known_errors": "This sort of face wasn't checked against measurements. On others r²SCAN+rVV10 mostly bound small adsorbates too strongly, with mean errors of 23% for atoms, radicals and CO on bare metals, 31% for other molecules there and 41% on bare conducting compounds. Against the RPA on its own structures, on Cu, Ru, Mo and TiN, r²SCAN+rVV10 bound molecules more strongly by 0.42 eV on average (44%, in 38 cases), and atoms and radicals by 0.45 eV (12%, in 17). rev-vdW-DF2 did so by 21% and 13%. In 70 random cases, two searches that were at least as thorough as this one differed by over 0.05 eV in five (by up to 1.2 eV, or about 50%), and in a sixth only one of them found a minimum with the molecule whole. So a lower structure is missed in a few per cent or more. In 25 cases, 1.3 to 2 times the area moved the energy by 0.02 eV on average (1%), and 0.19 at most. On ten metallic faces two more held layers moved CO's and O's energies by 0.06 eV on average (2%), and by 0.13 at most.", "adsorption_energy_eV": {"r²SCAN+rVV10": -0.63, "rev-vdW-DF2": -0.51, "vdW-DF2": -0.48}, "agreement": "The 3 functionals agree on the sign. They span 0.15 eV, or 24% of r²SCAN+rVV10's value.", "log10_of_the_desorption_rate_per_s": {"about": "Only an estimate, which takes the binding energy for the barrier. Its prefactor of 1e16 per second is assumed, and could be off by two or three powers of ten. Each 0.1 eV of error in the energy is about another, and r²SCAN+rVV10 mostly binds too strongly, so the true rate is probably higher, and may lie outside the range. A reaction may come first.", "150 °C": {"r²SCAN+rVV10": 8, "range_over_the_functionals": [8, 10]}, "300 °C": {"r²SCAN+rVV10": 10, "range_over_the_functionals": [10, 12]}}, "in_r²SCAN+rVV10": {"geometry": {"about": "A bond here is a distance within 0.4 Å of the sum of two covalent radii, or 0.3 Å with H.", "binding": "No atom of it is within bonding distance of the surface, and it has no ordinary hydrogen bond.", "pair_that_comes_nearest_to_a_bond_ang": {"adsorbate Zn to surface Ru": 3.77}, "height_of_its_lowest_Zn_over_the_outermost_Ru_ang": 3.71, "largest_move_in_the_slab_but_for_H_ang": {"Ru": 0.01}, "shortest_distance_to_its_periodic_images_ang": 7.49}, "parts_of_the_energy_eV": {"straining_the_slab": 0.0, "straining_the_adsorbate": 0.02, "joining_the_two_in_those_shapes": -0.65}, "rVV10's_term_within_the_whole_eV": -0.46, "bader_charges_e": {"net_on_the_adsorbate's_atoms": -0.01}, "dipole_of_the_free_adsorbate_debye": 0.04, "work_function_clean_and_covered_eV": [5.08, 5.0], "d_band_centre_of_the_clean_site_from_the_fermi_level_eV": {"Ru": -1.81}, "other_relaxed_structures": [{"binding": "Its Zn is bonded to 3 Ru of the surface; 1 of its C is bonded to 1 Ru of the surface.", "closest_bonds": ["adsorbate Zn (which had bonds to 2 C) to surface Ru (which had 3 H among its neighbours), 2.66 Å", "adsorbate Zn (which had bonds to 2 C) to surface Ru (which had 3 H among its neighbours), 2.67 Å"], "energy_from_the_same_zero_eV": -0.5}], "structure": {"about": "In Å, from the slab's nearest atom, with z along the outward normal.", "cell_ang": [[13.485, 0.0, 0.0], [-6.743, 11.678, 0.0], [0.0, 0.0, 31.0]], "adsorbate": ["Zn -0.68 3.10 2.70", "C 0.69 5.69 2.86", "C -0.69 5.04 2.81", "H 0.63 6.78 2.87", "H 1.25 5.38 3.74", "H 1.30 5.42 1.99", "H -1.27 5.43 1.96", "H -1.26 5.31 3.70", "C 0.73 0.54 2.86", "C -0.66 1.17 2.80", "H 1.28 0.85 3.75", "H 0.69 -0.56 2.86", "H 1.34 0.82 2.00", "H -1.23 0.77 1.96", "H -1.23 0.88 3.70"], "nearest_atoms_of_the_slab": ["H 0.00 0.00 0.00", "H 0.01 4.67 0.00", "H 1.34 2.36 0.02", "H -1.35 7.03 0.01", "H -1.35 2.37 0.01", "H 2.71 4.68 0.01", "H -2.71 4.67 0.01", "H 2.71 0.01 0.01", "H 1.35 7.03 0.01", "H -2.71 0.01 0.01", "Ru -1.35 0.79 -1.02", "Ru -1.35 5.47 -1.02", "Ru 1.35 5.46 -1.02", "Ru 1.35 0.79 -1.02", "H 1.35 -2.32 0.02", "H -1.35 -2.32 0.02", "H 4.04 2.35 0.02", "H 4.04 7.02 0.02", "H -4.04 7.02 0.02", "H -4.04 2.35 0.02", "Ru 0.00 3.12 -1.01", "H 0.00 9.36 0.02"]}}, "as_the_other_functionals_relaxed_it": {"rev-vdW-DF2": {"lattice_longer_by_percent": 0.5, "distance_from_its_Zn_to_Ru_ang": 3.94}, "vdW-DF2": {"lattice_longer_by_percent": 3.6, "distance_from_its_Zn_to_Ru_ang": 4.16}}, "orbital_levels_from_the_vacuum_eV": {"about": "An empty level within 1.2 eV of the vacuum is left out.", "r²SCAN+rVV10": {"free_adsorbate": {"highest_filled": -5.64}}}, "runs_below": "They are those on the slab with its adsorbate, and any that ran out of memory. The references' had like inputs, and are left out with their warnings. The first steps were stopped after six on purpose, which the DFT code can call a failure.", "run_times": ["run in the DFT code that needed more memory, 9 runs: 34 to 276 s each on 8 vCPUs (AMD EPYC, Intel Xeon).", "relaxations with a learned potential, and not DFT (140 atoms): 36 s on one shared H100.", "search for poses with the learned potential PET-MAD-S 1.6.0 and D3 (140 atoms): 1,031 s on 16 vCPUs (AMD EPYC).", "r²SCAN+rVV10 first steps from several poses in the DFT code, 3 runs (140 atoms): 699 to 1,538 s each on 16 vCPUs (AMD EPYC).", "r²SCAN+rVV10 relaxation, 3 runs (140 atoms): 112 to 1,837 s each on 16 vCPUs (AMD EPYC, Intel Xeon).", "r²SCAN+rVV10 single point, 3 runs (140 atoms): 636 to 1,215 s each on 16 vCPUs (AMD EPYC).", "rev-vdW-DF2 relaxation (140 atoms): 892 s on 8 vCPUs (Intel Xeon).", "rev-vdW-DF2 single point (140 atoms): 171 s on 16 vCPUs (Intel Xeon).", "vdW-DF2 relaxation (140 atoms): 1,309 s on 16 vCPUs (Intel Xeon).", "vdW-DF2 single point (140 atoms): 97 s on 32 vCPUs (AMD EPYC)."]}